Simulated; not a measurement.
{"formula": "NaPaCl14", "space_group": "P1", "property": "orbital make-up of the electronic states", "method": {"name": "r²SCAN+rVV10, with Löwdin's projections of the states", "program": "our DFT code", "known_error": "In our tests on 61 crystals, our DFT code and VASP agreed within 0.05 eV on a centre and 1 point on a share nine times in ten, but another choice of orbitals often changes a share by 10 to 60% of itself, and typically moves a centre by 0.1 eV, or by 0.3 for an early metal's d and 0.7 for a metal's p."}, "notes": ["Our DFT code projects the states on free atoms' orbitals, made orthogonal by Löwdin's method, and our own script averages over energy, so counts and shares are approximate.", "A shell's centre is the mean energy of the middle 80% of its filled states, over all its element's atoms, and its marks are the means around their 10% and 90% points. Its count includes its share of the bonds, so a formally empty shell has one too.", "Energies are from the valence-band top, and states are counted down to −12 eV, or −17 for Pa 6d and Cl 3p. A shell may have gaps between its marks, so its centre is a mean and needn't be a level. Weight in a distant band can pull a mark far out, and the centre too.", "In reality the 5f states of Pa are much changed by spin–orbit coupling and by correlation, which are left out, so their figures are only a rough guide.", "The shares of the highest filled and the lowest empty state are means over any states that are degenerate with them. Those within 0.3 eV can differ, since a flatter band nearby can outweigh that state.", "The rest of the states lies in shells that aren't named, such as most elements' outer s, or in no orbital, as between the atoms. Most metals' empty p shells aren't projected on, so their neighbours' counts and shares take in part of that weight.", "The d shell of Pa is wide enough to take in part of the neighbours' states, so its weight in the filled states can be too high.", "The remaining notes are on the crystal's structure and ground state.", "Few compounds of Pa have been made, so a missing competing phase is likelier than usual.", "Where empty 5f levels set the gap, that in r²SCAN+rVV10 can be far narrower than a hybrid functional's, and we haven't tested it against measurement.", "With spin–orbit coupling a gap in r²SCAN+rVV10 is usually too narrow, so it needn't be nearer the real one than the gap without."], "caution": "The crystal's structure or ground state is in some doubt; see the notes after the results.", "structure": {"cell": {"a": 6.731, "b": 6.509, "c": 10.72, "alpha": 92.62, "beta": 97.07, "gamma": 91.93}, "sites": [["Na", "1a", 0, 0, 0], ["Pa", "1a", 0.6384, 0.4684, 0.9256], ["Cl", "1a", -0.045, 0.6373, 0.8583], ["Cl", "1a", 0.2496, -0.0028, 0.2564], ["Cl", "1a", 0.2158, 1.0126, 0.6515], ["Cl", "1a", 0.0632, 0.2367, 0.5668], ["Cl", "1a", 0.1314, 0.7124, 0.1963], ["Cl", "1a", 0.3246, 0.2882, 0.9879], ["Cl", "1a", 0.4208, 0.3982, 0.3413], ["Cl", "1a", 0.4286, 0.6052, 0.7388], ["Cl", "1a", 0.5993, 0.7963, 1.0576], ["Cl", "1a", 0.8702, 0.7386, 0.4011], ["Cl", "1a", 0.7258, 0.1435, 0.805], ["Cl", "1a", 0.6305, 0.2552, 0.451], ["Cl", "1a", 0.714, 0.771, 0.5476], ["Cl", "1a", 0.8454, 0.3311, 0.123]], "relaxed_in": "r²SCAN+rVV10", "starting_structure": "a calculated one from the Alexandria database"}, "values": {"filled_shells": {"Pa 6d": {"electrons_per_atom": 2.5, "centre_eV": null, "lower_mark_eV": null, "upper_mark_eV": -2.3}, "Pa 5f": {"electrons_per_atom": 1.6, "centre_eV": -1.79, "lower_mark_eV": -2.2, "upper_mark_eV": -1.4}, "Cl 3p": {"electrons_per_atom": 5.1, "centre_eV": -2.21, "lower_mark_eV": -4.6, "upper_mark_eV": -0.4}}, "shares_within_0.3_eV_of_the_valence_band_top_percent": {"Cl 3p": 99, "the rest": 1}, "shares_within_0.3_eV_of_the_conduction_band_bottom_percent": {"Pa 5f": 91, "Cl 3p": 7, "the rest": 1}, "shares_of_the_highest_filled_state_percent": {"Cl 3p": 99}, "shares_of_the_lowest_empty_state_percent": {"Pa 5f": 99, "Cl 3p": 1}}, "ground_state": {"method": "r²SCAN+rVV10", "program": "our DFT code", "energy_above_hull_meV_per_atom": 37, "magnetic_order": "none"}, "notes_on_the_results": {"notes": ["Part of Pa 6d lies far down, among the s bands, which pull its lower mark down to −14.4 eV, and can pull its centre too, which comes out at −5.17 eV, so neither is given as a value.", "The remaining notes are on the crystal's structure and ground state.", "The crystal's relaxation moved far from the starting structure.", "Started from a learned potential's guess instead, DFT relaxes the crystal into another form, with space group P1 and 29.19 Å³ per atom, which is 8 meV per atom lower, and which the energy above the hull doesn't count."]}, "run_times": {"this_property": ["Our DFT code, r²SCAN+rVV10 single point with density of states (16 atoms, 48 k-points, 486-point k-mesh for the density of states): 3.2 min on 16 vCPUs (Intel Xeon)."]}}